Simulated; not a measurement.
{"formula": "KRaP", "space_group": "Pnma", "property": "relaxed structure and formation energy", "method": {"name": "r²SCAN+rVV10", "program": "dft", "known_error": "On compounds with a large volume per atom in our tests, it missed measured formation enthalpies by 0.06 eV per atom and volumes by 1.7% on average."}, "notes": ["A learned potential took the relaxation's first steps, and DFT finished it. No distortion of lower symmetry was looked for, except any that an order of spins or orbitals brings, so the crystal may be unstable against one.", "The values with spin–orbit coupling rest on a further run, with no atom moved. All the others leave it out.", "The hull is built from a list of measured and predicted phases of these elements, in the same method. Most of those were relaxed by a learned potential and then loosely by DFT, which in a few left the potential's cell as it was.", "The formation energy is relative to bcc K, bcc Ra and black P (measured enthalpies usually start from red P or else from white P, which lies higher).", "Nearly all the compounds of Ra from which the hull is built are copies of like elements' compounds, so a missing competing phase is likelier than usual.", "Radium has no stable isotope, so this crystal is radioactive."], "caution": "Some of these results are doubtful; see the notes after them.", "values": {"formation_energy_eV_per_atom": -0.791, "energy_above_hull_meV_per_atom": 0, "cohesive_energy_eV_per_atom": 2.84, "band_gap_eV": 0.82, "gap_is_direct": true, "least_direct_gap_eV": 0.82, "density_g_per_cm3": 4.17, "volume_Å3_per_atom": 39.3, "magnetic_order": "none", "formation_energy_with_spin_orbit_eV_per_atom": -0.794, "band_gap_with_spin_orbit_eV": 0.73, "least_direct_gap_with_spin_orbit_eV": 0.73, "dimensions_of_bonding": 3, "is_polar": false, "nearest_neighbours_Å": {"Ra–P": 3.29, "K–P": 3.39}, "neighbours": {"K": "4 P (1 at 3.39, 2 at 3.42 and 1 at 3.51 Å) [KP₄ tetrahedron, angles 105 to 116°]", "Ra": "4 P (1 at 3.29, 2 at 3.33 and 1 at 3.35 Å) [RaP₄ tetrahedron, angles 104 to 113°]", "P": "4 Ra (1 at 3.29, 2 at 3.33 and 1 at 3.35 Å) and 4 K (1 at 3.39, 2 at 3.42 and 1 at 3.51 Å) [PRa₄K₄ cube]"}, "shortest_distances_of_other_pairs_Å": {"K–K": 3.6, "K–Ra": 3.9}, "lowest_mixture_of_other_formulas": [{"formula": "Ra5P4", "space_group": "Pnma", "share_of_atoms": 0.6, "formation_energy_eV_per_atom": -1.11, "structure_is_by_analogy": true}, {"formula": "K3P", "space_group": "P6_3/mmc", "share_of_atoms": 0.267, "formation_energy_eV_per_atom": -0.36, "structure_is_from": "the Materials Project"}, {"formula": "K", "share_of_atoms": 0.133}], "energy_above_that_mixture_meV_per_atom": -29}, "structure": {"cell": {"a": 10.987, "b": 5.501, "c": 7.802}, "sites": [["K", "4c", 0.1051, 0.25, 0.0153], ["Ra", "4c", 0.1398, 0.25, 0.5132], ["P", "4c", 0.3748, 0.25, 0.7739]], "relaxed_in": "r²SCAN+rVV10", "before_relaxation": {"source": "a guess, made by putting other elements into another crystal's structure, with its cell estimated from like compounds, by learned potentials and a fit to DFT's volumes", "space_group": "Pnma", "cell": {"a": 11.077, "b": 5.511, "c": 7.833}, "sites": [["K", "4c", 0.104, 0.25, 0.0096], ["Ra", "4c", 0.1403, 0.25, 0.5092], ["P", "4c", 0.3732, 0.25, 0.7723]]}}, "notes_on_the_results": {"notes": ["Through its 4 P, Ra shares edges with 2 Ra, and corners with 8 Ra (Ra–P–Ra 108 to 171°). That count leaves out K.", "Another structure of this formula, one built by analogy with a form of NaBaP, in space group P-62m, lies 6 meV per atom above the crystal.", "The relaxed crystal is itself among the listed phases, one built by analogy with a form of KBaP.", "No moments survive from a start with parallel spins.", "The band gap is direct, at Γ.", "At its size, the gap in r²SCAN+rVV10 is typically 20 to 40% too narrow, by our tests, and can be under half the real one."]}, "run_times": {"relaxation_and_ground_state": ["The learned potential PET-MAD, first guess at the structure, which DFT may not use (12 atoms): 9 s on 4 vCPUs (Intel Xeon).", "r²SCAN+rVV10 single point, 2 runs (12 atoms): 15 s (36 k-points) and 92 s (24 k-points, spin-polarised) on 4 vCPUs.", "r²SCAN+rVV10 relaxation, 2 runs (12 atoms): 31 s (90 k-points, 2 steps) and 2.0 min (54 k-points, 9 steps) on 16 vCPUs (Intel Xeon).", "r²SCAN+rVV10 single point with band energies, 2 runs (12 atoms, 48 k-points): 12 s (bands at 16 k-points) and 26 s (bands at 80 k-points) on 16 vCPUs (Intel Xeon).", "r²SCAN+rVV10+SOC single point with band energies (12 atoms, 36 k-points, bands at 12 k-points): 2.1 min on 16 vCPUs (Intel Xeon).", "Together these used 92 vCPU-minutes."]}}